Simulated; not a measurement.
{"property": "hyperfine couplings of a paramagnetic defect, as ESR and ENDOR would see them", "host": "wurtzite GaN", "formula": "GaN", "defect": "Ge on a site of Ga next to Mn on a site of Ga", "symbol": "Ge_Ga–Mn_Ga", "charge": 1, "spin_S": "2", "method": "Every coupling is calculated by DFT, and not measured, in the plane-wave PAW program VASP 6.6.1 (a patched build), with the tensors as in Szász, Hornos, Marsman and Gali (Phys. Rev. B 88, 075202). Each is under its method's name: the screened hybrid HSE06; DD-PBE0, an unscreened hybrid with a share of 1/ε∞ = 0.184 of exact exchange (with ε∞ from r²SCAN in our DFT code); the meta-GGA r²SCAN; or the GGA PBEsol. With less exact exchange a trapped carrier tends to spread further. The cell has 156 sites, on r²SCAN's lattice from our DFT code, with the Γ point alone, a cutoff of 405 eV and the PAW files Ga_d_GW, Ge_d_GW, Mn_pv and N. The starting structure and the spin came from an earlier search over sites, shapes and spins, in r²SCAN and HSE06 in our DFT code. HSE06 relaxed it at that spin, aiming at forces under 0.05 eV/Å. Each method was then made self-consistent at that one structure and spin, from HSE06's orbitals. To show the one k-point's error, which is probably smaller in the hybrids, PBEsol was also run on a 2×2×2 Monkhorst–Pack mesh. The contact term includes VASP's perturbative term for the core's polarisation at Mn and N, which VASP finds with a GGA's potential in every method. It leaves out the frozen core's polarisation at Ga and Ge. No zero-field splitting is given, since this method can't give one for spins on heavier atoms or on separate anions. The calculation is scalar-relativistic, with no spin–orbit coupling, and so has no g shift and no orbital term. It has no vibrations either. Nuclear spins, moments and abundances are from EasySpin's table, after Stone (IAEA INDC(NDS)-0658 and 0650).", "lab_check": "For transition-metal guests' own nuclei, the method missed its check against 28 measured couplings: HSE06's median error in a coupling's size was 39%, with 8 within 30%. DD-PBE0's was 39%, r²SCAN's 51% and PBEsol's 48%. Even the 16 d³ and d⁵ ions of V to Fe, which have little orbital moment, were all too small in size in HSE06, by 30 to 57%. The 5 d⁷ and d⁸ ions of Co, Ni and Cu, whose orbital term is left out, were all too large, by 15 to 216%. For nuclei other than transition-metal guests' own, the method passed its check against 73 measured couplings of 45 centres: HSE06's median error in a coupling's size was 7%, with 65 within 30%. DD-PBE0's was 7%, r²SCAN's 10% and PBEsol's 19%. HSE06's median error in 16 measured quadrupole couplings' sizes was 8%, and 58 of 71 centres had the point group of their source's model. Signs weren't checked, and many of the measured values were read from abstracts or from others' tables. Another 8 measured centres have no finished calculation.", "known_error": "In tests in HSE06 on a few centres, the largest coupling of the atom with the most spin changed by up to 7% in a cell twice as large (5 centres, in SiC, AlN, Si₃N₄ and HfO₂), by up to 3% with a higher cutoff and finer grids (9 centres), and by under 1% when relaxed further (10). In the first two of those tests, weaker couplings changed by up to 11% and 6%. All of those were at the Γ point. For five more centres in smaller cells of InGaZnO₄, In₂O₃ and ZnO, three of them at a mean-value point, the higher cutoff and finer grids changed none by over 4%. In narrower gaps the spin reaches further, and the errors are larger: for Se⁺ in Si, in PBEsol, 512 sites on a mesh changed the nearest Si's coupling by about 20%, and a weaker one by over a factor of two. Each PAW file was tested on a few small radicals or free ions, against all-electron X2C in PySCF in the same functional, with the coupling's operator by our own code. Each isotope below has VASP's error in a for the worst test with s-like spin, and for the worst with pure p or d spin, whose a comes from polarisation alone, where there was such a test. Those errors are percentages of the all-electron HSE06 value, and a positive one lies on the side away from zero. With p or d spin, much of r²SCAN's and PBEsol's difference from HSE06 in a is this error in the core's treatment, so b and the atoms' spins compare the functionals more fairly. The field gradients weren't tested in that way. Quadrupole couplings of B, Zn, Ga, Ge and In may be somewhat off. Searching 61 defects again, with three times the random moves, found a lower state at 7 of their 183 stable charges (4%).", "definitions": "Couplings are for H = S·A·I, with the state's whole spin S, and include the sign of the isotope's magnetic moment. The isotropic part a is the contact term. The axial part b is half of the dipolar principal value of largest size, so an axial tensor has a + 2b along its axis and a − b across it. At g = 2, 28.0 MHz splits a line by 1 mT. Vzz is the electric field gradient's principal value of largest size, and η is |Vxx − Vyy|/|Vzz|. In the methods other than HSE06, b and Vzz are from the principal values whose axes lie nearest to HSE06's. An atom's spin is the net spin, in electrons, of all the space that is nearer to it than to any other atom, so a vacancy's is shared among its neighbours. The parts by angular momentum are those within its PAW sphere, which misses much of a diffuse orbital and can take in some of a neighbour's. Places are in Å from the defect's middle. They and the axes are in the Cartesian frame of the primitive cell below. A small v is a vacancy.", "notes": ["Spin lies in the d shell of Mn. Except in high-spin d⁵ and octahedral d³, the missing orbital term can change its couplings by up to a factor of three, or even their sign."], "structure_in_HSE06": {"in_words": "One Ge lies on a 4-fold site of Ga, with 4 N at 1.85 to 1.89 Å. One Mn lies on a 4-fold site of Ga, with 4 N at 1.92 to 2.08 Å. Those two atoms are 3.24 Å apart.", "atoms_as_element_x_y_z_spin": ["Ge -0.82 -1.40 0.00 0.01", "Mn 0.82 1.40 0.00 3.84", "N -0.87 0.35 -0.62 0.07", "N -2.36 -2.30 -0.61 0.01", "N 0.72 -2.28 -0.61 0.00", "N -0.81 -1.39 1.89 0.00", "N 0.81 1.39 1.92 -0.09", "N 0.76 3.26 -0.60 0.03", "N 2.42 0.41 -0.60 0.04"]}, "spin_on_all_atoms_by_element": {"HSE06": {"Ga": 0.09, "Ge": 0.01, "Mn": 3.84, "N": 0.07}, "DD-PBE0": {"Ga": 0.1, "Ge": 0.01, "Mn": 3.77, "N": 0.12}, "r²SCAN": {"Ga": 0.11, "Ge": 0.01, "Mn": 3.73, "N": 0.15}, "PBEsol": {"Ga": 0.14, "Ge": 0.01, "Mn": 3.56, "N": 0.29}, "PBEsol on the mesh": {"Ga": 0.14, "Ge": 0.01, "Mn": 3.55, "N": 0.29}}, "isotopes": {"⁵⁵Mn": {"I": "5/2", "γ/2π_MHz/T": 10.529, "Q_barn": 0.33, "natural_abundance_percent": 100.0, "tests_on_radicals": {"with pure d spin": {"all_electron_a_in_HSE06_MHz": -291, "VASP's_error_percent": {"HSE06": -9, "r²SCAN": 13, "PBEsol": 0}}}}, "⁷³Ge": {"I": "9/2", "γ/2π_MHz/T": -1.49, "Q_barn": -0.19, "natural_abundance_percent": 7.73, "tests_on_radicals": {"with s-like spin": {"all_electron_a_in_HSE06_MHz": -209, "VASP's_error_percent": {"HSE06": -3, "r²SCAN": -4, "PBEsol": 0}}, "with pure p spin": {"all_electron_a_in_HSE06_MHz": -60.2, "VASP's_error_percent": {"HSE06": -12, "r²SCAN": -18, "PBEsol": 1}}, "VASP's_error_in_b_in_HSE06_percent": -1}}, "⁶⁹Ga": {"I": "3/2", "γ/2π_MHz/T": 10.248, "Q_barn": 0.171, "natural_abundance_percent": 60.108, "tests_on_radicals": {"with s-like spin": {"all_electron_a_in_HSE06_MHz": 1783, "VASP's_error_percent": {"HSE06": -1, "r²SCAN": -3, "PBEsol": 0}}, "with pure p spin": {"all_electron_a_in_HSE06_MHz": -310, "VASP's_error_percent": {"HSE06": 22, "r²SCAN": 31, "PBEsol": 5}}, "VASP's_error_in_b_in_HSE06_percent": -2}}, "¹⁴N": {"I": "1", "γ/2π_MHz/T": 3.078, "Q_barn": 0.02044, "natural_abundance_percent": 99.632, "tests_on_radicals": {"with s-like spin": {"all_electron_a_in_HSE06_MHz": 127, "VASP's_error_percent": {"HSE06": 2, "r²SCAN": 13, "PBEsol": 5}}, "with pure p spin": {"all_electron_a_in_HSE06_MHz": 26.2, "VASP's_error_percent": {"HSE06": 6, "r²SCAN": 67, "PBEsol": 22}}, "VASP's_error_in_b_in_HSE06_percent": 3}}}, "about_the_shells": "No symmetry was imposed on the runs. The approximate point group has those of the crystal's operations that keep the nearby atoms within 0.07 Å (0.2 Å in a flexible network, if its bonds match), and the main spins and their couplings within 15%, in HSE06 or on a mesh if one was run. Spins and tensors are averaged over it, since the supercell and its k-point often have less symmetry than the defect. Where they split like nuclei by more than that, the group found is too low. A shell is the nuclei of one element that lie about as far from the defect's middle and whose principal values match within about 5% of the largest, by symmetry or by chance. Its values are their mean, and its place, neighbours and axis are those of one of them. Only the defect's own atoms, those with the most spin and the most strongly coupled are given, and none that lies nearly as close to the defect's image in the next cell. The values are for one frozen structure, whose spin can be gathered on fewer atoms than ESR finds. A real centre that hops or tunnels between like distortions shows their average, and one on another of the host's sites may differ.", "approximate_point_group": "C1", "shells": [{"nucleus": "⁵⁵Mn", "count": 1, "role": "the defect's own and the one with the most spin in HSE06", "place_Å": "0.82 1.40 0.00", "neighbours": "4 N at 1.92 to 2.08 Å", "spin_on_each_atom": {"HSE06": 3.836, "DD-PBE0": 3.773, "r²SCAN": 3.727, "PBEsol": 3.556, "PBEsol on the mesh": 3.552}, "spin_in_its_sphere_in_HSE06": {"s": 0.027, "p": 0.049, "d": 3.668}, "isotropic_a_MHz": {"HSE06": -93.3, "DD-PBE0": -91.1, "r²SCAN": -66.5, "PBEsol": -80.1, "PBEsol on the mesh": -79.7}, "core's_part_of_a_in_HSE06_MHz": -237, "axial_b_MHz": {"HSE06": -26.3, "DD-PBE0": -25.9, "r²SCAN": -24.9, "PBEsol": -23.9, "PBEsol on the mesh": -23.8}, "principal_values_in_HSE06_MHz": [-146, -85.9, -48.0], "axis_of_b_in_HSE06": "0.00 -0.01 1.00", "quadrupole_coupling_eQVzz/h_MHz": {"HSE06": 94.2, "DD-PBE0": 91.5, "r²SCAN": 88.2, "PBEsol": 81.1, "PBEsol on the mesh": 81.0}, "η_in_HSE06": 0.18}, {"nucleus": "⁷³Ge", "count": 1, "role": "the defect's own", "place_Å": "-0.82 -1.40 0.00", "from_the_nearest_atom_with_the_most_spin_Å": 3.24, "neighbours": "4 N at 1.85 to 1.89 Å", "spin_on_each_atom": {"HSE06": 0.009, "DD-PBE0": 0.01, "r²SCAN": 0.011, "PBEsol": 0.014, "PBEsol on the mesh": 0.014}, "spin_in_its_sphere_in_HSE06": {"s": 0.002, "p": 0.003, "d": 0.002}, "isotropic_a_MHz": {"HSE06": -1.84, "DD-PBE0": -2.02, "r²SCAN": -2.45, "PBEsol": -2.87, "PBEsol on the mesh": -3.18}, "axial_b_MHz": {"HSE06": -0.11, "DD-PBE0": -0.11, "r²SCAN": -0.11, "PBEsol": -0.11, "PBEsol on the mesh": -0.11}, "principal_values_in_HSE06_MHz": [-2.06, -1.8, -1.67], "axis_of_b_in_HSE06": "0.05 0.93 -0.36", "quadrupole_coupling_eQVzz/h_MHz": {"HSE06": 9.89, "DD-PBE0": 9.69, "r²SCAN": 9.41, "PBEsol": 8.87, "PBEsol on the mesh": 8.97}, "η_in_HSE06": 0.71}, {"nucleus": "⁶⁹Ga", "count": 1, "place_Å": "0.79 3.24 2.59", "from_the_nearest_atom_with_the_most_spin_Å": 3.18, "neighbours": "4 N at 1.94 to 1.97 Å", "spin_on_each_atom": {"HSE06": 0.01, "DD-PBE0": 0.011, "r²SCAN": 0.012, "PBEsol": 0.013, "PBEsol on the mesh": 0.013}, "spin_in_its_sphere_in_HSE06": {"s": 0.004, "p": 0.008}, "isotropic_a_MHz": {"HSE06": 17.7, "DD-PBE0": 18.1, "r²SCAN": 21.2, "PBEsol": 21.1, "PBEsol on the mesh": 22.2}, "axial_b_MHz": {"HSE06": 1.25, "DD-PBE0": 1.31, "r²SCAN": 1.36, "PBEsol": 1.51, "PBEsol on the mesh": 1.5}, "principal_values_in_HSE06_MHz": [20.2, 16.6, 16.2], "axis_of_b_in_HSE06": "-0.02 0.90 0.43", "quadrupole_coupling_eQVzz/h_MHz": {"HSE06": 8.56, "DD-PBE0": 8.48, "r²SCAN": 8.22, "PBEsol": 8.28, "PBEsol on the mesh": 8.33}, "η_in_HSE06": 0.74}, {"nucleus": "⁶⁹Ga", "count": 1, "place_Å": "2.40 0.45 2.59", "from_the_nearest_atom_with_the_most_spin_Å": 3.18, "neighbours": "4 N at 1.93 to 1.97 Å", "spin_on_each_atom": {"HSE06": 0.009, "DD-PBE0": 0.01, "r²SCAN": 0.011, "PBEsol": 0.013, "PBEsol on the mesh": 0.013}, "spin_in_its_sphere_in_HSE06": {"s": 0.004, "p": 0.007}, "isotropic_a_MHz": {"HSE06": 17.8, "DD-PBE0": 18.3, "r²SCAN": 21.5, "PBEsol": 21.8, "PBEsol on the mesh": 22.3}, "axial_b_MHz": {"HSE06": 1.19, "DD-PBE0": 1.24, "r²SCAN": 1.29, "PBEsol": 1.47, "PBEsol on the mesh": 1.47}, "principal_values_in_HSE06_MHz": [20.2, 16.8, 16.4], "axis_of_b_in_HSE06": "0.76 -0.47 0.45", "quadrupole_coupling_eQVzz/h_MHz": {"HSE06": 7.73, "DD-PBE0": 7.65, "r²SCAN": 7.38, "PBEsol": 7.42, "PBEsol on the mesh": 7.46}, "η_in_HSE06": 0.76}, {"nucleus": "⁶⁹Ga", "count": 1, "place_Å": "-0.81 0.47 2.57", "from_the_nearest_atom_with_the_most_spin_Å": 3.18, "neighbours": "4 N at 1.93 to 1.98 Å", "spin_on_each_atom": {"HSE06": 0.007, "DD-PBE0": 0.007, "r²SCAN": 0.009, "PBEsol": 0.01, "PBEsol on the mesh": 0.01}, "spin_in_its_sphere_in_HSE06": {"s": 0.004, "p": 0.005, "d": -0.001}, "isotropic_a_MHz": {"HSE06": 17.2, "DD-PBE0": 17.7, "r²SCAN": 21.1, "PBEsol": 20.9, "PBEsol on the mesh": 21.2}, "axial_b_MHz": {"HSE06": 0.93, "DD-PBE0": 0.98, "r²SCAN": 1.04, "PBEsol": 1.17, "PBEsol on the mesh": 1.14}, "principal_values_in_HSE06_MHz": [19.0, 16.3, 16.2], "axis_of_b_in_HSE06": "0.72 0.39 -0.58", "quadrupole_coupling_eQVzz/h_MHz": {"HSE06": 10.5, "DD-PBE0": 10.4, "r²SCAN": 10.1, "PBEsol": 10.0, "PBEsol on the mesh": 9.95}, "η_in_HSE06": 0.88}, {"nucleus": "⁶⁹Ga", "count": 1, "place_Å": "2.38 4.14 0.02", "from_the_nearest_atom_with_the_most_spin_Å": 3.16, "neighbours": "4 N at 1.94 to 1.95 Å", "spin_on_each_atom": {"HSE06": 0.011, "DD-PBE0": 0.012, "r²SCAN": 0.013, "PBEsol": 0.016, "PBEsol on the mesh": 0.016}, "spin_in_its_sphere_in_HSE06": {"s": 0.003, "p": 0.005, "d": 0.002}, "isotropic_a_MHz": {"HSE06": 15.0, "DD-PBE0": 16.0, "r²SCAN": 18.2, "PBEsol": 20.1, "PBEsol on the mesh": 20.7}, "axial_b_MHz": {"HSE06": 1.03, "DD-PBE0": 1.07, "r²SCAN": 1.09, "PBEsol": 1.21, "PBEsol on the mesh": 1.2}, "principal_values_in_HSE06_MHz": [17.1, 14.5, 13.5], "axis_of_b_in_HSE06": "0.79 0.56 0.24", "quadrupole_coupling_eQVzz/h_MHz": {"HSE06": 2.96, "DD-PBE0": 2.92, "r²SCAN": 2.95, "PBEsol": 2.85, "PBEsol on the mesh": 2.81}, "η_in_HSE06": 0.81}, {"nucleus": "⁶⁹Ga", "count": 1, "place_Å": "-0.83 4.15 0.02", "from_the_nearest_atom_with_the_most_spin_Å": 3.21, "neighbours": "4 N at 1.93 to 1.95 Å", "spin_on_each_atom": {"HSE06": 0.012, "DD-PBE0": 0.013, "r²SCAN": 0.014, "PBEsol": 0.016, "PBEsol on the mesh": 0.016}, "spin_in_its_sphere_in_HSE06": {"s": 0.003, "p": 0.005, "d": 0.003}, "isotropic_a_MHz": {"HSE06": 14.9, "DD-PBE0": 15.8, "r²SCAN": 18.2, "PBEsol": 19.7, "PBEsol on the mesh": 21.0}, "axial_b_MHz": {"HSE06": 1.03, "DD-PBE0": 1.07, "r²SCAN": 1.1, "PBEsol": 1.18, "PBEsol on the mesh": 1.17}, "principal_values_in_HSE06_MHz": [16.9, 14.3, 13.4], "axis_of_b_in_HSE06": "0.80 -0.50 -0.33", "quadrupole_coupling_eQVzz/h_MHz": {"HSE06": 2.84, "DD-PBE0": 2.75, "r²SCAN": 2.79, "PBEsol": 2.47, "PBEsol on the mesh": 2.47}, "η_in_HSE06": 0.21}, {"nucleus": "¹⁴N", "count": 1, "place_Å": "0.81 1.39 1.92", "from_the_nearest_atom_with_the_most_spin_Å": 1.92, "neighbours": "1 Mn at 1.92 Å and 3 Ga at 1.97 Å", "spin_on_each_atom": {"HSE06": -0.09, "DD-PBE0": -0.069, "r²SCAN": -0.057, "PBEsol": -0.007, "PBEsol on the mesh": -0.009}, "spin_in_its_sphere_in_HSE06": {"s": -0.007, "p": -0.084}, "isotropic_a_MHz": {"HSE06": -3.68, "DD-PBE0": -3.16, "r²SCAN": -2.39, "PBEsol": -2.1, "PBEsol on the mesh": -2.05}, "core's_part_of_a_in_HSE06_MHz": 1.46, "axial_b_MHz": {"HSE06": -1.82, "DD-PBE0": -1.64, "r²SCAN": -1.55, "PBEsol": -1.16, "PBEsol on the mesh": -1.16}, "principal_values_in_HSE06_MHz": [-7.32, -1.88, -1.85], "axis_of_b_in_HSE06": "-0.10 -0.09 0.99", "quadrupole_coupling_eQVzz/h_MHz": {"HSE06": 1.01, "DD-PBE0": 0.94, "r²SCAN": 0.88, "PBEsol": 0.71, "PBEsol on the mesh": 0.71}, "η_in_HSE06": 0.05}], "agreement_between_methods": {"about": "Each is against HSE06. The overlap is 1 − Σ|s − s′|/Σ(|s| + |s′|) over all atoms, and is 1 where their spins are the same. The counts and the mean are over the shells above that have a principal value of 5 MHz or more in HSE06, and the mean is of the changes' sizes, in the principal value whose axis lies nearest to that of HSE06's largest.", "DD-PBE0": {"overlap_of_the_atoms'_spins": 0.99, "shells_with_the_same_sign_of_a": "7 of 7", "same_strongest_shell": true, "mean_change_in_the_largest_principal_value_percent": 5}, "r²SCAN": {"overlap_of_the_atoms'_spins": 0.97, "shells_with_the_same_sign_of_a": "7 of 7", "same_strongest_shell": true, "mean_change_in_the_largest_principal_value_percent": 21}, "PBEsol": {"overlap_of_the_atoms'_spins": 0.93, "shells_with_the_same_sign_of_a": "7 of 7", "same_strongest_shell": true, "mean_change_in_the_largest_principal_value_percent": 26}}, "host_crystal": {"space_group": "P6_3mc", "primitive_cell_Å": ["3.1839 0.0000 0.0000", "-1.5920 2.7574 0.0000", "0.0000 0.0000 5.1846"], "supercell_matrix": [[3, -1, 1], [-2, -3, 2], [1, -2, -2]], "nearest_image_Å": 12.6}, "run_times": ["a rough start in PBEsol or PBEsol+U, an HSE06 relaxation, and the couplings in HSE06 and then in the three other methods, and in PBEsol on a mesh, in VASP (156 atoms): 7,701 s on 32 vCPUs (AMD EPYC)."]}